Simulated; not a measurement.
{"formula": "Ni(H2PO4)2·2H2O", "space_group": "P2_1/c", "property": "lattice thermal conductivity", "of": {"temperature_K": 600}, "method": {"name": "the phonons' Boltzmann equation with three-phonon, four-phonon and isotope scattering but none by spins, and wave-like tunnelling between branches, on forces from r²SCAN+U+rVV10", "program": "The DFT code, phono3py 4.13 and FourPhonon 1.3, with our own scripts for the force constants", "known_error": "In our tests near 300 K, some in PBEsol, crystals that were too anharmonic for this method or had imaginary modes came out at 0.3 to 4 times the measured value."}, "notes": ["The crystal is taken as perfectly ordered, and any mixing of its elements on one kind of site, as in a solid solution, would usually lower the conductivity, and greatly if their masses differ widely.", "The forces are those of the antiferromagnetic state that was calculated, at 0 K. Heat that the spins carry is left out, and so is their scattering of phonons. That scattering would lower the lattice's part, above all where the spins are disordered. In our test at 300 K, MnF₂, MnO and MnTe, and NiO and Fe₂O₃ with a U, came out at 0.7 to 1.4 times their measured conductivities, but Cr₂O₃ at 3.4 times.", "An element's sites are numbered in the order in which the structure lists them.", "Wavevectors q are in the reciprocal axes of the conventional cell.", "The remaining notes are on the crystal's structure and ground state.", "In our tests on oxides of divalent Mn or Ni, the gap in r²SCAN with a U was mostly too narrow, by up to 1.8 eV.", "r²SCAN+U+rVV10 can choose the wrong magnetic order, or give one to a crystal that really has none."], "caution": "Some of these results are doubtful; see the notes after them.", "structure": {"cell": {"a": 5.211, "b": 9.792, "c": 8.569, "beta": 124.29}, "sites": [["Ni", "2a", 0, 0, 0], ["H", "4e", 0.1199, 0.2209, 0.5095], ["H", "4e", 0.4126, 0.5755, 0.3393], ["H", "4e", 0.4244, 0.0487, 0.7323], ["H", "4e", 0.4641, 0.611, 0.1017], ["P", "4e", 0.0986, 0.7156, 0.8387], ["O", "4e", 0.0127, 0.1678, 0.8578], ["O", "4e", 0.1325, 0.6306, 0.3631], ["O", "4e", 0.1393, 0.1651, 0.6154], ["O", "4e", 0.4167, 0.6431, 0.9777], ["O", "4e", 0.462, 0.0363, 0.2047]], "relaxed_in": "r²SCAN+U+rVV10 (U = 2.4 eV on Ni)", "starting_structure": "a calculated one from the Materials Project"}, "values": {"conductivity_W_per_m_K": null}, "ground_state": {"method": "r²SCAN+U+rVV10", "program": "dft", "energy_above_hull_meV_per_atom": 0, "magnetic_order": "antiferromagnetic"}, "notes_on_the_results": {"notes": ["The conductivity isn't settled, since the calculation gives its phonons a mean width of 22.9% of their frequencies, counting none as over 100%, which is too wide for the method, whose limit is 8%. That width may be the method's error, since the crystal has stiff bonds, with phonons up to 3416 cm⁻¹, and where such bonds swing, as in a molecular ion, this method can overstate four-phonon scattering. Without four-phonon scattering, whose calculated rates are unsure once they are so high, the mean width would be 4.4%. The fitted force constants give no imaginary phonon.", "Much of the heat would pass by tunnelling between modes, which this method overestimates in a crystal of weakly bound layers, chains or molecules. The solution itself came to 1.73 W/(m K), as a mean over directions. That and the figures below may be far off, and count as no values. In our tests, crystals that were too anharmonic mostly came out at 0.4 to 0.9 times their measured conductivities, but CuI at 4 times. The force constants were fitted to the forces in 70 randomly displaced supercells, with Born charges found by perturbation theory with PBEsol+U, on the crystal as relaxed in that, with a U of 6.2 eV on Ni.", "By direction, the solution came to 1.56 W/(m K) along a, 1.67 along b and 2.23 along c, and its principal values are 1.28, 1.67 and 2.23. The lowest lies 2° from the normal to b and c. The lowest isn't settled, since much of it is tunnelling between modes, which this method overestimates across weakly bound layers or chains.", "The heat capacity is 3.40 MJ/(m³ K). In displacements as large as classical thermal motion's, the cubic forces are 22% of the harmonic ones. The strongest bonds set that figure, which says little of a loosely held atom. Over all the modes, most of which carry little heat, the phonons' widths are on average 22.9% of their frequencies, and would be 4.4% without four-phonon scattering. Four-phonon collisions make 51% of the scattering of those that carry the heat.", "Half of the heat is carried by phonons below 59 cm⁻¹, and nine tenths below 321, in a spectrum that reaches 3416 and whose widest gap runs from 1682 to 2773. Half is carried by free paths of over 3.0 nm, in modes that hold 0.47% of the heat capacity. Half is carried by phonons that are faster than 2.8 km/s, and half by those that live longer than 1.2 ps. These medians follow whichever modes still carry the heat, so more scattering can raise them.", "By frequency, in steps of 100 cm⁻¹ from zero, the shares of the heat are 69, 12, 7, 4, 3 and 1%, with 4% above 600. By branch, counted from the lowest at each wavevector, the first 6 carry 26, 25, 11, 3, 1 and 1%, and the other 120 together 33%.", "These are the 8 modes with the largest shares of the heat on this mesh of 105 wavevectors, each with its number of equivalent wavevectors, its frequency, speed and lifetime, and their joint share: branch 3 at q = (1/7, 0, −1/5), ×2, 59 cm⁻¹, 6.0 km/s, 1.6 ps, 4.8%; branch 2 at q = (0, 1/3, 0), ×2, 46 cm⁻¹, 3.8 km/s, 2.6 ps, 4.5%; branch 1 at q = (0, 0, 1/5), ×2, 27 cm⁻¹, 2.8 km/s, 5.9 ps, 3.9%; branch 1 at q = (1/7, 0, −1/5), ×2, 33 cm⁻¹, 3.2 km/s, 4.5 ps, 3.9%; branch 3 at q = (1/7, 0, 0), ×2, 52 cm⁻¹, 4.6 km/s, 2.1 ps, 3.9%; branch 2 at q = (1/7, 0, 0), ×2, 38 cm⁻¹, 3.1 km/s, 4.5 ps, 3.8%; branch 2 at q = (0, 0, 1/5), ×2, 36 cm⁻¹, 3.5 km/s, 3.7 ps, 3.8%; branch 2 at q = (1/7, 0, −1/5), ×2, 34 cm⁻¹, 3.4 km/s, 3.2 ps, 3.2%. The modes nearest Γ also stand for the longer waves that the mesh misses, so their shares, and those of the lowest frequencies, depend on the mesh. The four-phonon rates are sampled at random, so the lifetime and share of a mode that is scattered mostly that way can be far off.", "It would be 43% higher without four-phonon scattering, the same with one isotope of each element, and the same by relaxation times. Tunnelling between modes gives 75% of it, or 1.3 W/(m K), which is left out of the shares of the heat above. Our own correction for the longest sound waves, which phono3py's mesh samples poorly, gives 5% of the conductivity. In grains of 100 nm, whose walls scatter every phonon, it is 1.70 W/(m K), or 98% as much. That includes 1.3 W/(m K) of tunnelling, which was calculated again with the walls' scattering added to the modes' widths. Of the heat in those grains, tunnelling aside, half is carried below 59 cm⁻¹ and nine tenths below 332, and the lowest three branches carry 60%. Tunnelling isn't calculated again for the mean values without four-phonon scattering and with one isotope of each element, but is held at 1.3 W/(m K).", "By the fitted force constants, the lowest optical mode at Γ is 79 cm⁻¹, with 76% of its kinetic energy on O (32% on O3 and 30% on O4) and 22% on P; and the lowest mode of the waves that double the cell, at q = (0, 1/2, 0), is 54 cm⁻¹, moving the atoms mostly along a, with 62% of its kinetic energy on O (18% on O4 and 15% on O3), 21% on P and 15% on Ni. A mode can be low because its atoms are heavy, so these shares needn't show which atom is held most loosely.", "At 600 K its phonons are strongly damped. Heat then also shifts their frequencies, which is left out, and can change the value by a third or more. The widths and the four-phonon share may be too high, and the conductivity too low, since the crystal has stiff bonds, with phonons up to 3416 cm⁻¹, and where such bonds swing, as in a molecular ion, this method can overstate four-phonon scattering. Hydrogen's zero-point motion is large, and its effect on the force constants is left out. In our test, r²SCAN gave LiH 1.5 times its measured conductivity, and NaH 3 times a pressed pellet's.", "A separate calculation of its harmonic spectrum, by frozen waves, found no imaginary mode at its own wavevectors."]}, "run_times": {"this_property": ["Drawing of randomly displaced supercells: 6 s on 4 vCPUs (AMD EPYC).", "r²SCAN+U+rVV10 single point, 74 runs (spin-polarised): from 13 s (126 atoms, 4 k-points) to 76 s (210 atoms, 6 k-points) on 16 vCPUs (AMD EPYC), summing to 42 min.", "PBEsol+U single point (42 atoms, 36 k-points, spin-polarised): 12 s on 16 vCPUs (AMD EPYC).", "PBEsol+U relaxation, 2 runs (42 atoms, spin-polarised): 28 s (108 k-points, 2 steps) and 34 s (36 k-points, 12 steps) on 16 vCPUs (AMD EPYC).", "PBEsol+U single point with band energies, 2 runs (42 atoms, 108 k-points, spin-polarised): 32 s (bands at 36 k-points) and 41 s (bands at 108 k-points) on 16 vCPUs (AMD EPYC).", "PBEsol+U DFPT permittivity and Born charges with their ground state (42 atoms, 36 k-points, further k-points of its own for the field's response, spin-polarised): 59 s on 16 vCPUs (AMD EPYC).", "phono3py and FourPhonon, phonon Boltzmann transport with three-phonon scattering and randomly sampled four-phonon processes, after a fit of force constants to given forces (42 atoms, 105 three-phonon q-points): 18 min on 16 vCPUs (AMD EPYC).", "Together these used 17 vCPU-hours."]}}